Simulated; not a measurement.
{"formula": "Li2BeSiO4", "space_group": "C222_1", "property": "relaxed structure and formation energy", "method": {"name": "r²SCAN", "program": "dft", "known_error": "On oxides and halides in our tests, it missed measured formation enthalpies by 0.07 eV per atom and volumes by 1% on average. Its competing phases and elements may have used one too. Put on one zero, their energies agreed within 0.13 meV per atom in nine of ten, but about one magnetic run in fifty ended in another state."}, "notes": ["A learned potential took the relaxation's first steps, and DFT finished it. No distortion of lower symmetry was looked for, except any that an order of spins or orbitals brings, so the crystal may be unstable against one.", "The hull is built from a list of measured and predicted phases of these elements, in the same method. Most of those were relaxed by a learned potential and then loosely by DFT, which in a few left the potential's cell as it was.", "A label such as Li1 counts that element's sites, in the structure's order.", "The formation energy is relative to bcc Li, hcp Be, diamond Si and O₂ molecules.", "A real form can lie above another if it is made at high pressure or temperature. DFT can also misrank two forms, as r²SCAN puts rutile above anatase, and hcp Co above bcc.", "The gap in r²SCAN is typically 20 to 30% too narrow, by our tests."], "values": {"formation_energy_eV_per_atom": -2.824, "energy_above_hull_meV_per_atom": 7, "cohesive_energy_eV_per_atom": 5.7, "band_gap_eV": 6.58, "gap_is_direct": true, "least_direct_gap_eV": 6.58, "density_g_per_cm3": 2.65, "volume_Å3_per_atom": 8.99, "magnetic_order": "none", "dimensions_of_bonding": 3, "is_polar": false, "nearest_neighbours_Å": {"Be–O": 1.63, "Si–O": 1.63, "Li–O": 1.92}, "neighbours": {"Li1": "4 O at 1.95 Å [LiO₄, with angles of 84, 109, 111 and 125°]", "Li2": "4 O (2 at 1.92 and 2 at 2.05 Å) [LiO₄, with angles of 78, 108, 110 and 130°]", "Be": "4 O (2 at 1.63 and 2 at 1.66 Å) [BeO₄ tetrahedron, angles 103 to 112°]", "Si": "4 O (2 at 1.63 and 2 at 1.64 Å) [SiO₄ tetrahedron, angles 104 to 111°]", "O1": "1 Si at 1.63 Å, 1 Be at 1.66 Å and 2 Li at 1.92 and 1.95 Å", "O2": "1 Be at 1.63 Å, 1 Si at 1.64 Å and 2 Li at 1.95 and 2.05 Å"}, "shortest_distances_of_other_pairs_Å": {"Li–Be": 2.48, "Li–Si": 2.6, "Li–Li": 2.87, "Be–Si": 2.94, "Be–Be": 3.92, "Si–Si": 3.93}, "lowest_mixture_of_other_formulas": [{"formula": "Li2SiO3", "space_group": "Cmc2_1", "share_of_atoms": 0.75, "formation_energy_eV_per_atom": -2.734, "structure_is_from": "the Materials Project"}, {"formula": "BeO", "space_group": "P6_3mc", "share_of_atoms": 0.25, "formation_energy_eV_per_atom": -2.978, "structure_is_from": "the Materials Project"}], "energy_above_that_mixture_meV_per_atom": -29}, "measured": ["Measured on Li2BeSiO4 (liberite, Pc): density 2.69 g/cm³ (from X-ray cell).", "Measured on Li2BeSiO4 (liberite, Pc): density 2.688 g/cm³.", "Measured on Li2BeSiO4 (Pc): volume 8.88 Å³/atom (diffraction)."], "structure": {"cell": {"a": 6.842, "b": 6.903, "c": 6.091}, "sites": [["Li", "4a", 0.1819, 0, 0], ["Li", "4b", 0, 0.3035, 0.25], ["Be", "4a", 0.8193, 0, 0], ["Si", "4b", 0, 0.68, 0.25], ["O", "8c", 0.0307, 0.1861, 0.5332], ["O", "8c", 0.1868, 0.466, 0.7808]], "relaxed_in": "r²SCAN", "before_relaxation": {"source": "a calculated one from the Materials Project", "space_group": "C222_1", "cell": {"a": 6.823, "b": 6.886, "c": 6.072}, "sites": [["Li", "4a", 0.1823, 0, 0], ["Li", "4b", 0, 0.3037, 0.25], ["Be", "4a", 0.8199, 0, 0], ["Si", "4b", 0, 0.6796, 0.25], ["O", "8c", 0.03, 0.1865, 0.5327], ["O", "8c", 0.1871, 0.4666, 0.7801]]}}, "notes_on_the_results": {"notes": ["Through its 4 O, Li1 shares an edge with 1 Be, and corners with 4 Li (Li–O–Li 96 to 97°), 2 Be and 4 Si. Through its 4 O, Li2 shares an edge with 1 Si, and corners with 4 Li (Li–O–Li 96 to 97°), 4 Be and 2 Si. Through its 4 O, Be shares an edge with 1 Li, and corners with 6 Li and 4 Si. Through its 4 O, Si shares an edge with 1 Li, and corners with 6 Li and 4 Be.", "The crystal lies 7 meV per atom above another structure of this formula, one from the Materials Project in space group Pc. That structure has a formation energy of −2.831 eV per atom and 8.8 Å³ per atom, and is listed with 16 atoms in its primitive cell. On its own mesh of k-points, that structure's gap is 6.9 eV in r²SCAN. The Materials Project or the COD lists a sample in that space group.", "The relaxed crystal is itself among the listed phases, one from the Materials Project, and the Materials Project or the COD lists a sample in its space group.", "No moments survive from a start with parallel spins.", "The band gap is direct, at Γ."]}, "run_times": {"relaxation_and_ground_state": ["r²SCAN single point, 2 runs (16 atoms): 18 s (256 k-points) and 25 s (72 k-points, spin-polarised) on 4 vCPUs (AMD EPYC).", "r²SCAN relaxation (16 atoms, 72 k-points, 5 steps): 15 s on 4 vCPUs (AMD EPYC).", "r²SCAN single point with band energies (16 atoms, 72 k-points, bands at 91 k-points): 9 s on 16 vCPUs (AMD EPYC).", "r²SCAN single point with band energies (16 atoms, 72 k-points, bands at 4 k-points): 7 s on 4 vCPUs (AMD EPYC).", "Together these used 6.7 vCPU-minutes."]}}